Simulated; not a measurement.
{"formula": "CeZnSn", "space_group": "P6_3/mmc", "property": "orbital make-up of the electronic states", "method": {"name": "r²SCAN, with Löwdin's projections of the states", "program": "our DFT code", "known_error": "In our tests on 61 crystals, our DFT code and VASP agreed within 0.05 eV on a centre and 1 point on a share nine times in ten, but another choice of orbitals often changes a share by 10 to 60% of itself, and typically moves a centre by 0.1 eV, or by 0.3 for an early metal's d and 0.7 for a metal's p."}, "notes": ["Our DFT code projects the states on free atoms' orbitals, made orthogonal by Löwdin's method, and our own script averages over energy, so counts and shares are approximate.", "A shell's centre is the mean energy of the middle 80% of its filled states, over all its element's atoms, and its marks are the means around their 10% and 90% points. Its count includes its share of the bonds, so a formally empty shell has one too.", "In our tests against measurement (in arXiv:1505.05245 and arXiv:2007.11150), r²SCAN put the d states of Zn and Cd 1.6 to 3.2 eV too high.", "Energies are from the Fermi level, and states are counted down to −12 eV, or −17 for Ce 5d, Zn 3d, Sn 5s and Sn 5p. A shell may have gaps between its marks, so its centre is a mean and needn't be a level. Weight in a distant band can pull a mark far out, and the centre too.", "Densities of states are of both spins, and are converged to about 5%, except beside narrow peaks and in dips. Those at the Fermi level are averaged over about 0.1 eV, so beside a steep edge they take in its tail.", "The rest of the states lies in shells that aren't named, such as most elements' outer s, or in no orbital, as between the atoms. Most metals' empty p shells aren't projected on, so their neighbours' counts and shares take in part of that weight.", "The d shell of Ce is wide enough to take in part of the neighbours' states, so its weight in the filled states and at the Fermi level can be too high.", "These states are calculated without spin–orbit coupling, which would split Ce 4f and Sn 5p.", "The remaining notes are on the crystal's structure and ground state.", "r²SCAN leaves the 4f electron of trivalent Ce at the Fermi level, which can make an insulator a metal. A partly filled 4f shell has several states in r²SCAN, and a calculation can end in one that is up to 0.1 eV per atom above the lowest.", "r²SCAN can give a metal moments that are too large, or that the real one lacks, and can choose the wrong order."], "caution": "The crystal's structure or ground state is in some doubt; see the notes after the results.", "structure": {"cell": {"a": 4.561, "c": 16.997}, "sites": [["Ce", "2a", 0, 0, 0], ["Ce", "2b", 0, 0, 0.25], ["Zn", "4f", "1/3", "2/3", 0.1582], ["Sn", "4f", "1/3", "2/3", 0.6173]], "relaxed_in": "r²SCAN", "starting_structure": "a calculated one from the Materials Project"}, "values": {"filled_shells": {"Ce 5d": {"electrons_per_atom": 2.3, "centre_eV": -2.25, "lower_mark_eV": -6.7, "upper_mark_eV": -0.7}, "Ce 4f": {"electrons_per_atom": 1.2, "centre_eV": -0.46, "lower_mark_eV": -1.3, "upper_mark_eV": -0.3}, "Zn 3d": {"electrons_per_atom": 9.9, "centre_eV": -7.61, "lower_mark_eV": -7.9, "upper_mark_eV": -7.3}, "Sn 5s": {"electrons_per_atom": 1.4, "centre_eV": -7.61, "lower_mark_eV": -8.7, "upper_mark_eV": -4.3}, "Sn 5p": {"electrons_per_atom": 3.4, "centre_eV": -2.19, "lower_mark_eV": -4.9, "upper_mark_eV": -1.1}}, "states_at_the_fermi_level_per_eV_per_atom": 0.12, "mean_states_per_eV_per_atom_in_ranges_from_the_fermi_level": {"−1.5 to 0 eV": 0.77, "−0.3 to 0 eV": 0.38, "0 to 0.3 eV": 0.18, "0 to 1.5 eV": 2.01}, "shares_at_the_fermi_level_percent": {"Ce 5d": 54, "Ce 4f": 24, "Sn 5p": 10, "Zn 3d": 1, "Sn 5s": 1, "the rest": 11}, "states_at_the_fermi_level_per_eV_per_atom_of_its_element": {"Ce 5d": 0.19, "Ce 4f": 0.087, "Zn 3d": 0.003, "Sn 5s": 0.002, "Sn 5p": 0.037}}, "ground_state": {"method": "r²SCAN", "program": "our DFT code", "energy_above_hull_meV_per_atom": 0, "magnetic_order": "antiferromagnetic", "kind_of_order_is_decided_in_this_method": false}, "notes_on_the_results": {"notes": ["Within 1.5 eV of the Fermi level the density of states, per eV and atom and averaged over about 0.1 eV, is highest (6.28) at the upper end of that range. Within 1.5 eV of the Fermi level it is lowest (0.12) at +0.05 eV.", "The remaining notes are on the crystal's structure and ground state.", "The magnetic order is undecided, since the lowest states are too close to rank with confidence.", "In its magnetic order, a distortion shifts atoms by up to 0.01 Å, which is averaged out in the structure that is given."]}, "run_times": {"this_property": ["Our DFT code, r²SCAN single point with density of states (24 atoms, 120 k-points, 540-point k-mesh for the density of states, spin-polarised): 19 min on 16 vCPUs (AMD EPYC)."]}}